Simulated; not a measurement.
{"material": "La(001) on Ti-ended Ti₂SnC(0001) (211 MAX structure)", "family": "metal films on ceramics with which they would react", "design": {"metal": "La(001)", "substrate": "Ti2SnC(0001):Ti"}, "interface": "La(001) on Ti-ended Ti₂SnC(0001) (211 MAX structure)", "metal_structure": "fcc", "model": "A clean film on a clean face, at 0 K. It is strained to a common cell with at least six of its atoms to a layer, and never to a smaller one or a multiple of that, even where the two lattices match, so it usually meets the face at many different sites. The work of adhesion is the work to part them, or twice the metal's surface energy if that is less. The contact angle follows from it by the Young–Dupré equation.", "method": "r²SCAN+rVV10 with PAW at 450 eV, in the DFT code. The learned potential PET-MAD searched for the face's reconstruction and the film's placing, and DFT relaxed the lowest that it found, with the ceramic's lower half held and the film's outer layers rigid. There is no dipole correction. Each material's crystal and surface energy, and an insulator's band edges, were calculated once beforehand, and aren't among this design's timed runs.", "check_against_measurements": {"summary": "This method failed its check. On 45 pairs that would react, changes in the work of adhesion were 1.3 J/m² from those of liquid drops, mostly read at second hand, where 0.45 was allowed and predicting none gives 0.94. Under half of the large changes had the right sign. The drops' works were divided by 0.78, for temperature. A real drop lies on the products of its reaction, while this film lies on the unreacted crystal. The angle was not scored, and the height and any barrier are unchecked.", "properties": {}}, "warnings": ["This face's ending names its highest atoms, or an ionic crystal's highest cation, which needn't make up its whole outer plane."], "work_of_adhesion_J_per_m2": 1.68, "work_to_part_J_per_m2": 2.43, "work_to_part_before_sides_relax_J_per_m2": 2.49, "work_to_part_by_PET_MAD_J_per_m2": 2.18, "given_back_as_sides_relax_J_per_m2": {"film": 0.04, "ceramic": 0.02}, "contact_angle_degrees": 0, "metal_surface_energy_J_per_m2": 0.84, "ceramic_surface_energy_mean_of_both_faces_J_per_m2": 2.21, "first_layer_above_highest_ceramic_atom_angstrom": 2.88, "first_layer_to_nearest_ceramic_atom": {"La–Ti": {"least_angstrom": 3.15, "mean_angstrom": 3.24, "film_atoms": 7, "film_atoms_near_the_least": 7, "near_means_within_angstrom": 0.35}, "La–C": {"least_angstrom": 3.92, "mean_angstrom": 4.09, "film_atoms": 7, "film_atoms_near_the_least": 6, "near_means_within_angstrom": 0.35}, "La–Sn": {"least_angstrom": 7.53, "mean_angstrom": 7.57, "film_atoms": 7, "film_atoms_near_the_least": 7, "near_means_within_angstrom": 0.35}}, "in_the_top_angstrom_of_a_cell_of_the_bare_face": "1 Ti", "area_angstrom2": 94.9, "film_principal_strains": [0.0451, -0.0518], "angle_as_laid_between_film_shortest_in_plane_bond_and_face_shortest_repeat_degrees": 12.2, "k_mesh": [5, 2, 1], "crystals": ["Ti₂SnC is indexed in P63/mmc, with a = 3.156 Å, c = 13.692 Å, as DFT relaxed it. It started from the Materials Project's entry mp-3871, which PET-MAD relaxed first."], "structure_relaxed_by_PET_MAD": {"cell_angstrom": [[4.734, 2.733, 0.0], [-6.312, 16.4, 0.0], [0.0, 0.0, 33.594]], "elements": ["Ti", "Ti", "Ti", "Ti", "Ti", "Ti", "Ti", "Ti", "Ti", "Ti", "Ti", "C", "C", "C", "C", "C", "C", "C", "C", "C", "C", "C", "Ti", "Ti", "Ti", "Ti", "Ti", "Ti", "Ti", "Ti", "Ti", "Ti", "Ti", "Sn", "Sn", "Sn", "Sn", "Sn", "Sn", "Sn", "Sn", "Sn", "Sn", "Sn", "Ti", "Ti", "Ti", "Ti", "Ti", "Ti", "Ti", "Ti", "Ti", "Ti", "Ti", "C", "C", "C", "C", "C", "C", "C", "C", "C", "C", "C", "Ti", "Ti", "Ti", "Ti", "Ti", "Ti", "Ti", "Ti", "Ti", "Ti", "Ti", "Sn", "Sn", "Sn", "Sn", "Sn", "Sn", "Sn", "Sn", "Sn", "Sn", "Sn", "La", "La", "La", "La", "La", "La", "La", "La", "La", "La", "La", "La", "La", "La", "La", "La", "La", "La", "La", "La", "La", "La", "La", "La", "La", "La", "La", "La"], "positions_angstrom": [[0.017, 14.597, 17.136], [-3.137, 14.584, 17.133], [-3.197, 9.092, 17.093], [-1.573, 11.823, 17.104], [-1.569, 6.41, 17.122], [-0.016, 9.082, 17.077], [0.03, 3.646, 17.123], [1.611, 6.405, 17.115], [-1.597, 17.326, 17.1], [-4.774, 17.291, 17.101], [3.127, 3.651, 17.075], [-4.726, 13.675, 16.022], [-3.163, 16.397, 16.014], [-3.16, 10.933, 16.012], [-1.566, 13.672, 16.025], [-1.591, 8.199, 15.984], [-0.011, 10.921, 15.984], [0.018, 5.48, 16.029], [1.596, 8.208, 16.001], [-6.328, 16.398, 15.986], [1.571, 2.728, 15.988], [3.171, 5.484, 16.005], [-3.151, 12.769, 14.915], [-1.566, 15.488, 14.914], [-1.592, 10.019, 14.882], [-0.008, 12.768, 14.897], [0.012, 7.284, 14.895], [1.577, 10.017, 14.881], [1.579, 4.574, 14.898], [-1.553, 4.572, 14.909], [-4.731, 15.48, 14.895], [-3.169, 18.216, 14.885], [-0.005, 1.83, 14.885], [0.004, 14.578, 12.559], [-3.15, 14.572, 12.558], [-3.159, 9.108, 12.55], [-1.579, 11.844, 12.555], [-1.572, 6.372, 12.551], [0.001, 9.103, 12.55], [0.004, 3.645, 12.552], [1.587, 6.377, 12.555], [-1.575, 17.302, 12.556], [1.578, 0.902, 12.551], [3.156, 3.642, 12.551], [-3.156, 12.755, 10.214], [-1.578, 15.489, 10.214], [-1.578, 10.022, 10.214], [0.0, 12.755, 10.214], [0.0, 7.289, 10.214], [1.578, 10.022, 10.214], [1.578, 4.556, 10.214], [-1.578, 4.556, 10.214], [-4.734, 15.489, 10.214], [3.156, 1.822, 10.214], [0.0, 1.822, 10.214], [-4.734, 13.666, 9.098], [-3.156, 16.4, 9.098], [-3.156, 10.933, 9.098], [-1.578, 13.666, 9.098], [-1.578, 8.2, 9.098], [-0.0, 10.933, 9.098], [-0.0, 5.467, 9.098], [1.578, 8.2, 9.098], [4.734, 2.733, 9.098], [1.578, 2.733, 9.098], [3.156, 5.467, 9.098], [0.0, 14.578, 7.999], [-3.156, 14.578, 7.999], [-3.156, 9.111, 7.999], [-1.578, 11.844, 7.999], [-1.578, 6.378, 7.999], [0.0, 9.111, 7.999], [0.0, 3.644, 7.999], [1.578, 6.378, 7.999], [-1.578, 17.311, 7.999], [1.578, 0.911, 7.999], [3.156, 3.644, 7.999], [-3.151, 12.752, 5.5], [-1.573, 15.486, 5.5], [-1.573, 10.019, 5.5], [0.005, 12.752, 5.5], [0.005, 7.286, 5.5], [1.583, 10.019, 5.5], [1.583, 4.552, 5.5], [-1.573, 4.552, 5.5], [-4.729, 15.486, 5.5], [-3.151, 18.219, 5.5], [0.005, 1.819, 5.5], [-1.015, 13.225, 19.94], [2.778, 12.343, 19.953], [1.222, 9.429, 19.966], [-3.744, 18.251, 19.971], [-0.155, 17.223, 19.922], [-6.012, 22.121, 19.956], [-2.329, 21.079, 19.987], [1.162, 14.968, 22.532], [0.035, 11.476, 22.494], [-1.006, 7.796, 22.566], [-1.165, 19.057, 22.502], [-2.321, 15.539, 22.536], [-3.731, 23.472, 22.591], [-4.868, 19.978, 22.562], [-1.143, 13.509, 25.479], [2.464, 12.728, 25.479], [1.337, 9.214, 25.479], [-3.623, 17.804, 25.479], [-0.016, 17.024, 25.479], [-6.102, 22.1, 25.479], [-2.495, 21.319, 25.479], [1.224, 14.876, 28.094], [0.097, 11.362, 28.094], [-1.03, 7.848, 28.094], [-1.256, 19.171, 28.094], [-2.383, 15.657, 28.094], [-3.735, 23.466, 28.094], [-4.862, 19.952, 28.094]]}, "structure_relaxed_by_DFT": {"cell_angstrom": [[4.734, 2.733, 0.0], [-6.312, 16.4, 0.0], [0.0, 0.0, 33.594]], "elements": ["Ti", "Ti", "Ti", "Ti", "Ti", "Ti", "Ti", "Ti", "Ti", "Ti", "Ti", "C", "C", "C", "C", "C", "C", "C", "C", "C", "C", "C", "Ti", "Ti", "Ti", "Ti", "Ti", "Ti", "Ti", "Ti", "Ti", "Ti", "Ti", "Sn", "Sn", "Sn", "Sn", "Sn", "Sn", "Sn", "Sn", "Sn", "Sn", "Sn", "Ti", "Ti", "Ti", "Ti", "Ti", "Ti", "Ti", "Ti", "Ti", "Ti", "Ti", "C", "C", "C", "C", "C", "C", "C", "C", "C", "C", "C", "Ti", "Ti", "Ti", "Ti", "Ti", "Ti", "Ti", "Ti", "Ti", "Ti", "Ti", "Sn", "Sn", "Sn", "Sn", "Sn", "Sn", "Sn", "Sn", "Sn", "Sn", "Sn", "La", "La", "La", "La", "La", "La", "La", "La", "La", "La", "La", "La", "La", "La", "La", "La", "La", "La", "La", "La", "La", "La", "La", "La", "La", "La", "La", "La"], "positions_angstrom": [[0.053, 14.59, 17.078], [-3.138, 14.627, 17.068], [-3.181, 9.098, 17.058], [-1.559, 11.831, 17.068], [-1.582, 6.417, 17.077], [-0.022, 9.106, 17.057], [0.044, 3.617, 17.078], [1.627, 6.408, 17.083], [-1.588, 17.317, 17.056], [-4.767, 17.286, 17.046], [3.148, 3.624, 17.052], [-4.717, 13.676, 15.978], [-3.152, 16.408, 15.949], [-3.143, 10.937, 15.966], [-1.56, 13.679, 15.994], [-1.58, 8.205, 15.96], [-0.001, 10.932, 15.957], [0.02, 5.476, 16.015], [1.591, 8.21, 15.976], [-6.318, 16.394, 15.943], [1.584, 2.726, 15.951], [3.173, 5.473, 15.979], [-3.137, 12.771, 14.86], [-1.555, 15.49, 14.854], [-1.577, 10.025, 14.84], [0.004, 12.767, 14.85], [0.017, 7.285, 14.86], [1.582, 10.02, 14.843], [1.584, 4.572, 14.859], [-1.552, 4.568, 14.87], [-4.726, 15.483, 14.836], [-3.157, 18.219, 14.83], [-0.002, 1.827, 14.837], [0.008, 14.582, 12.528], [-3.149, 14.579, 12.525], [-3.155, 9.113, 12.525], [-1.575, 11.847, 12.526], [-1.572, 6.379, 12.53], [0.003, 9.109, 12.527], [0.003, 3.65, 12.528], [1.586, 6.384, 12.532], [-1.575, 17.309, 12.522], [1.578, 0.911, 12.521], [3.154, 3.649, 12.523], [-3.156, 12.755, 10.214], [-1.578, 15.489, 10.214], [-1.578, 10.022, 10.214], [0.0, 12.755, 10.214], [0.0, 7.289, 10.214], [1.578, 10.022, 10.214], [1.578, 4.556, 10.214], [-1.578, 4.556, 10.214], [-4.734, 15.489, 10.214], [3.156, 1.822, 10.214], [0.0, 1.822, 10.214], [-4.734, 13.666, 9.098], [-3.156, 16.4, 9.098], [-3.156, 10.933, 9.098], [-1.578, 13.666, 9.098], [-1.578, 8.2, 9.098], [-0.0, 10.933, 9.098], [-0.0, 5.467, 9.098], [1.578, 8.2, 9.098], [4.734, 2.733, 9.098], [1.578, 2.733, 9.098], [3.156, 5.467, 9.098], [0.0, 14.578, 7.999], [-3.156, 14.578, 7.999], [-3.156, 9.111, 7.999], [-1.578, 11.844, 7.999], [-1.578, 6.378, 7.999], [0.0, 9.111, 7.999], [0.0, 3.644, 7.999], [1.578, 6.378, 7.999], [-1.578, 17.311, 7.999], [1.578, 0.911, 7.999], [3.156, 3.644, 7.999], [-3.151, 12.752, 5.5], [-1.573, 15.486, 5.5], [-1.573, 10.019, 5.5], [0.005, 12.752, 5.5], [0.005, 7.286, 5.5], [1.583, 10.019, 5.5], [1.583, 4.552, 5.5], [-1.573, 4.552, 5.5], [-4.729, 15.486, 5.5], [-3.151, 18.219, 5.5], [0.005, 1.819, 5.5], [-1.203, 13.612, 19.952], [2.404, 12.756, 19.974], [1.281, 9.165, 19.991], [-3.673, 17.843, 19.952], [0.008, 17.038, 19.969], [-6.105, 22.041, 19.93], [-2.567, 21.249, 19.992], [1.209, 14.905, 22.68], [0.096, 11.424, 22.639], [-1.019, 7.907, 22.643], [-1.223, 19.176, 22.681], [-2.386, 15.657, 22.668], [-3.739, 23.498, 22.714], [-4.866, 20.0, 22.681], [-1.14, 13.549, 25.292], [2.468, 12.768, 25.292], [1.34, 9.254, 25.292], [-3.619, 17.844, 25.292], [-0.012, 17.063, 25.292], [-6.099, 22.139, 25.292], [-2.492, 21.358, 25.292], [1.228, 14.915, 27.908], [0.1, 11.401, 27.908], [-1.027, 7.887, 27.908], [-1.252, 19.21, 27.908], [-2.379, 15.696, 27.908], [-3.732, 23.506, 27.908], [-4.859, 19.991, 27.908]]}, "work_of_adhesion_is_capped": "The calculated work to part is larger than the metal's own work of cohesion, so the work of adhesion is the latter. The work to part is the interface's, and a margin of under about 0.1 J/m² doesn't settle which would break first.", "notes_on_the_results": {"warnings": ["By PET-MAD's energies of known phases, these two would react, by 0.22 eV an atom. This is their contact before any new phase has grown."]}, "run_times": ["search of a film's placings with PET-MAD (116 atoms): 81 s on 16 vCPUs (AMD EPYC).", "r²SCAN+rVV10 relaxation of a slab, 5 runs (28 to 116 atoms): 174 to 689 s each on 16 vCPUs (AMD EPYC, Intel Xeon)."]}